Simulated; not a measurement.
{"formula": "KCaInCl4", "space_group": "I4mm", "property": "refractive index and optical absorption", "method": {"name": "r²SCAN+rVV10 by independent particles, moved to HSE06's gap, without excitons, local fields, phonons or spin–orbit coupling", "program": "dft", "known_error": "In our tests on 54 crystals with direct gaps over 1.2 eV, it missed the refractive index measured below the gap by 3% on average, while Abbe numbers were about a quarter too high, and absorption near the edge was often only half the measured."}, "notes": ["The onsets rest on HSE06's gap, which is too narrow in such halides, and leave out excitons, which lower a real edge and so take back part of that error. In our tests on five, that gap lay from 1.5 eV under the measured edge of absorption to 0.3 above it.", "Coordinates of k are in the reciprocal axes of the conventional cell.", "The remaining notes are on the crystal's structure and ground state.", "The gap of a halide in r²SCAN+rVV10 is typically 25 to 35% too narrow, by our tests."], "values": {"refractive_index_at_long_wavelengths": 1.75, "electronic_permittivity": 3.08, "refractive_index_at_589_nm": 1.8, "refractive_index_at_589_nm_by_polarisation": {"across c": 1.79, "along c": 1.82}, "birefringence_at_long_wavelengths": 0.035, "birefringence_at_589_nm": 0.033, "abbe_number": 23, "onset_of_direct_absorption_at_1_per_μm_eV": 4.38, "onset_above_band_gap_eV": 0.0, "onset_of_direct_absorption_at_10_per_μm_eV": 4.45, "direct_absorption_at_589_nm_per_μm": 0, "efficiency_of_an_ideal_solar_cell_0.5_μm_thick_by_direct_absorption_percent": 0.0}, "structure": {"cell": {"a": 5.256, "c": 15.754}, "sites": [["K", "2a", 0, 0, 0], ["Ca", "2a", 0, 0, 0.3617], ["In", "2a", 0, 0, 0.7127], ["Cl", "2a", 0, 0, 0.1925], ["Cl", "2a", 0, 0, 0.5393], ["Cl", "4b", 0, 0.5, 0.3767]], "relaxed_in": "r²SCAN+rVV10", "starting_structure": "a calculated one from the Alexandria database"}, "ground_state": {"method": "r²SCAN+rVV10", "program": "dft", "energy_above_hull_meV_per_atom": 81, "magnetic_order": "none"}, "notes_on_the_results": {"notes": ["Every transition is moved up by 0.60 eV, which makes the least direct gap 4.38 eV, as in HSE06. That is also its band gap.", "The transition across r²SCAN+rVV10's least direct gap, at a point near k = (0.51, 0, 0.07), is allowed: its Kane energy 2|p|²/m is 1.58 eV, as a mean over polarisations (2.3 across c and 0.07 along c).", "Some polarisation reaches 1 per μm at 4.38 eV, and at 5.01 eV all of them do, a spread of 0.63 eV. By axis, it is first reached at 4.38 eV across c and 5.01 eV along c.", "Up to 11 eV, the mean ε₂, smoothed by 0.1 eV, has peaks of 1.7 at 5.0 eV, 4.3 at 6.0 eV, 2.9 at 7.4 eV and 2.9 at 10.5 eV."]}, "run_times": {"this_property": ["HSE06 single point with band energies (7 atoms, 32 k-points, bands at 3 k-points): 14 s on 16 vCPUs (Intel Xeon).", "r²SCAN+rVV10 single point with independent-particle optics (7 atoms, 72 k-points, 74 bands, k·p interpolation between the k-points): 37 s on 4 vCPUs (Intel Xeon).", "r²SCAN+rVV10 single point with independent-particle optics (7 atoms, 72 k-points, 1 k-point for the optics, 24 empty bands): 32 s on 4 vCPUs (Intel Xeon).", "Together these used 8.3 vCPU-minutes."]}}